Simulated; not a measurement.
{"formula": "Ba2C", "space_group": "P4/mmm", "property": "relaxed structure and formation energy", "method": {"name": "r²SCAN", "program": "dft", "known_error": "On alloys and other crystals with few anions or none in our tests, it missed measured formation enthalpies by 0.05 eV per atom and volumes by 1.5% on average. Its competing phases and elements may have used any of our builds. Put on one zero, their energies agreed within 0.13 meV per atom in nine of ten, but about one magnetic run in fifty ended in another state."}, "notes": ["A learned potential took the relaxation's first steps, and DFT finished it. No distortion of lower symmetry was looked for, except any that an order of spins or orbitals brings, so the crystal may be unstable against one.", "The hull is built from a list of measured and predicted phases of these elements, in the same method. Most of those were relaxed by a learned potential and then loosely by DFT, which in a few left the potential's cell as it was.", "The states at the Fermi level are averaged over about 0.1 eV.", "A label such as Ba1 counts that element's sites, in the structure's order.", "The formation energy is relative to bcc Ba and graphite.", "Our list of phases has no other structure of this formula, so none was compared."], "caution": "Some of these results are doubtful; see the notes after them.", "structure": {"cell": {"a": 4.315, "c": 14.132}, "sites": [["Ba", "1a", 0, 0, 0], ["Ba", "1b", 0, 0, 0.5], ["Ba", "2h", 0.5, 0.5, 0.2447], ["C", "2h", 0.5, 0.5, 0.045]], "relaxed_in": "r²SCAN", "before_relaxation": {"source": "a calculated one from the Open Quantum Materials Database", "space_group": "P4/mmm", "cell": {"a": 4.317, "c": 13.871}, "sites": [["Ba", "1a", 0, 0, 0], ["Ba", "1b", 0, 0, 0.5], ["Ba", "2h", 0.5, 0.5, 0.249], ["C", "2h", 0.5, 0.5, 0.0463]]}}, "values": {"formation_energy_eV_per_atom": -0.037, "energy_above_hull_meV_per_atom": 39, "cohesive_energy_eV_per_atom": 3.93, "band_gap_eV": 0.0, "states_at_fermi_level_per_eV_per_atom": 0.69, "unenhanced_sommerfeld_coefficient_mJ_per_K2_per_mol_of_atoms": 1.63, "density_g_per_cm3": 3.62, "volume_Å3_per_atom": 43.85, "magnetic_order": "ferromagnetic", "kind_of_order_is_decided_in_this_method": false, "net_moment_μB_per_formula_unit": 0.5, "dimensions_of_bonding": 3, "is_polar": false, "nearest_neighbours_Å": {"C–C": 1.27, "Ba–C": 2.82, "Ba–Ba": 4.31}, "neighbours": {"Ba1": "8 C at 3.12 Å", "Ba2": "12 Ba (4 at 4.31 and 8 at 4.73 Å) [cuboctahedron]", "Ba3": "1 C at 2.82 Å and 12 Ba (4 at 4.31, 4 at 4.61 and 4 at 4.73 Å)", "C": "1 C at 1.27 Å and 5 Ba (1 at 2.82 and 4 at 3.12 Å)"}, "lowest_mixture_of_other_formulas": [{"formula": "Ba2C3", "space_group": "C2/m", "share_of_atoms": 0.556, "formation_energy_eV_per_atom": -0.136, "structure_is_from": "our own calculations"}, {"formula": "Ba", "share_of_atoms": 0.444}], "energy_above_that_mixture_meV_per_atom": 39}, "notes_on_the_results": {"notes": ["A rougher run with slight opposed spins ended close enough in energy to parallel spins that those may not be the lowest, so the kind of order isn't decided.", "Through its 8 C, Ba1 shares faces with 4 Ba, edges with 4 Ba, and corners with 8 Ba. Through its 1 C, Ba3 shares corners with 4 Ba (Ba–C–Ba 102°).", "DFT often gives a metal weak moments that the real one lacks, so this one's may not be real."]}, "run_times": {"relaxation_and_ground_state": ["The learned potential PET-MAD, first guess at the structure, which DFT may not use (6 atoms): 8 s on 4 vCPUs (Intel Xeon).", "r²SCAN single point, 9 runs: from 8 s (6 atoms, 128 k-points, light settings) to 44 s (12 atoms, 64 k-points, spin-polarised, light settings) on 4 vCPUs (AMD EPYC), summing to 3.4 min.", "r²SCAN relaxation, 3 runs (6 atoms): from 8 s (384 k-points, 4 steps) to 22 s (324 k-points, spin-polarised, 4 steps) on 16 vCPUs (AMD EPYC), summing to 50 s.", "r²SCAN relaxation (6 atoms, 144 k-points, 5 steps): 23 s on 4 vCPUs (AMD EPYC).", "r²SCAN single point with band energies (6 atoms, 324 k-points, bands at 103 k-points, spin-polarised): 19 s on 16 vCPUs (AMD EPYC).", "Together these used 34 vCPU-minutes."]}}